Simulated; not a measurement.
{"formula": "Pb3P4O13", "space_group": "P-1", "property": "refractive index and optical absorption", "method": {"name": "r²SCAN with spin–orbit coupling, by independent particles, with the shift that would give HSE06's gap without the coupling, and without excitons, local fields or phonons", "program": "dft", "known_error": "In our tests it missed 15 measured gaps of compounds of Tl, Pb or Bi by 0.4 eV on average, mostly too low, and eight refractive indices were 4% too high."}, "notes": ["Each transition is smeared by 0.1 eV, which limits how well an onset is placed.", "The remaining notes are on the crystal's structure and ground state.", "The gap in r²SCAN is typically 20 to 30% too narrow, by our tests.", "With spin–orbit coupling a gap in r²SCAN is usually too narrow, so it needn't be nearer the real one than the gap without."], "caution": "The crystal's structure or ground state is in some doubt; see the notes after the results.", "values": {"refractive_index_at_long_wavelengths": 1.85, "electronic_permittivity": 3.44, "refractive_index_at_589_nm": 1.89, "refractive_index_at_589_nm_by_polarisation": {"nearly perpendicular to the ac plane": 1.88, "at 19° from a": 1.89, "at 34° from c": 1.9}, "birefringence_at_long_wavelengths": 0.015, "birefringence_at_589_nm": 0.018, "abbe_number": 35, "onset_of_direct_absorption_at_1_per_μm_eV": 5.18, "onset_above_band_gap_eV": 0.14, "onset_of_direct_absorption_at_10_per_μm_eV": 5.41, "direct_absorption_at_589_nm_per_μm": 0, "efficiency_of_an_ideal_solar_cell_0.5_μm_thick_by_direct_absorption_percent": 0.0}, "structure": {"cell": {"a": 7.371, "b": 7.857, "c": 10.224, "alpha": 102.07, "beta": 104.26, "gamma": 94.49}, "sites": [["Pb", "2i", 0.1933, 0.2307, 0.1495], ["Pb", "2i", 0.2542, 0.0218, 0.7707], ["Pb", "2i", 0.2934, 0.7729, 0.384], ["P", "2i", 0.1377, 0.4594, 0.8622], ["P", "2i", 0.1673, 0.1968, 0.4908], ["P", "2i", 0.3142, 0.8055, 0.0326], ["P", "2i", 0.3617, 0.5351, 0.6636], ["O", "2i", 0.0386, 0.1754, 0.582], ["O", "2i", 0.0374, 0.4849, 0.2182], ["O", "2i", 0.0745, 0.1483, 0.3353], ["O", "2i", 0.1165, 0.2832, 0.8952], ["O", "2i", 0.1574, 0.8872, 0.9465], ["O", "2i", 0.2279, 0.5982, 0.0054], ["O", "2i", 0.2353, 0.4083, 0.5239], ["O", "2i", 0.3001, 0.4632, 0.7841], ["O", "2i", 0.321, 0.7167, 0.6583], ["O", "2i", 0.3467, 0.1112, 0.5291], ["O", "2i", 0.3448, 0.8792, 0.1875], ["O", "2i", 0.4349, 0.4938, 0.3155], ["O", "2i", 0.4934, 0.8103, 0.9877]], "relaxed_in": "r²SCAN", "starting_structure": "a measured one from the Crystallography Open Database"}, "ground_state": {"method": "r²SCAN", "program": "dft", "energy_above_hull_meV_per_atom": 0, "magnetic_order": "none"}, "notes_on_the_results": {"notes": ["Every transition is moved up by 0.83 eV, which without the coupling would make the least direct gap 5.53 eV, as in HSE06. The coupling narrows r²SCAN's least direct gap by 0.43 eV, to 4.27 eV, which the shift makes 5.10 eV. It narrows r²SCAN's band gap by 0.43 eV, and the same change turns the 5.46 eV in HSE06 into 5.04 eV.", "The polarisations' onsets lie close together: their spread, from where one reaches 1 per μm to where all do, is 0.08 eV.", "Up to 12 eV, the mean ε₂, smoothed by 0.1 eV, has peaks of 2.8 at 6.1 eV and 3.8 at 7.9 eV.", "Without the coupling, by the same functional and shift, absorption would reach 1 per μm at 5.67 eV, which is 0.21 eV above its band gap of 5.46 eV; the spread between polarisations would be 0.22 eV; the index at 589 nm would be 1.86; the Abbe number would be 41.1; a film's efficiency would be 0.0%.", "The remaining notes are on the crystal's structure and ground state.", "The ground state's band edges weren't searched for again with spin–orbit coupling, so its gap with that may be too wide."]}, "run_times": {"this_property": ["r²SCAN single point, 2 runs (40 atoms): 10 s (18 k-points) and 28 s (80 k-points) on 16 vCPUs (AMD EPYC).", "HSE06 single point with band energies (40 atoms, 12 k-points, bands at 8 k-points): 39 s on 16 vCPUs (AMD EPYC).", "r²SCAN+SOC single point with band energies (40 atoms, 18 k-points, with a search for the band edges over many further k-points): 39 s on 16 vCPUs (AMD EPYC).", "r²SCAN+SOC single point with independent-particle optics (40 atoms, 24 k-points, 192-point k-mesh for the optics, 518 bands): 15 min on 16 vCPUs (AMD EPYC).", "r²SCAN single point with independent-particle optics, 2 runs (40 atoms, 259 bands): 56 s (40 k-points, 20-point k-mesh for the optics, k·p interpolation between the k-points) and 68 s (24 k-points, 192-point k-mesh for the optics) on 16 vCPUs (AMD EPYC).", "Together these used 5.2 vCPU-hours."]}}